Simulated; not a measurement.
{"formula": "ZnFe2O4", "space_group": "P3m1", "property": "electric field gradients and quadrupole couplings", "method": {"name": "r²SCAN+U (U = 2.5 eV on Fe)", "program": "dft", "known_error": "In our tests on 74 crystals, none a known magnet or with a U, 83 quadrupole couplings lay typically 10% from the measured ones, but small ones can be far off, and in four salts with nearly degenerate d orbitals Fe's Mössbauer splittings were mostly 1.6 to 3 times too large."}, "notes": ["The gradients are for atoms at rest. Vzz is the tensor's principal value of largest size. A coupling is the size of eQVzz/h, for the isotope's tabulated quadrupole moment Q (Stone, IAEA, INDC(NDS)-0833, 2021). A site's number counts its element's sites in the structure's order.", "The gradients are those of the magnetic state, whose order, uneven filling of the orbitals or slight distortion can give a site a gradient or an asymmetry that the structure's symmetry forbids. Where it makes a site's atoms differ, the largest is given. An NQR line leaves out the hyperfine field of that order, which would split it.", "The remaining notes are on the crystal's structure and ground state.", "In our tests on oxides, the gap in r²SCAN with a U missed measured ones by 0.5 eV on average, and was about as often too wide as too narrow.", "r²SCAN+U can choose the wrong magnetic order, or give one to a crystal that really has none."], "values": {"sites": {"Zn1": {"Vzz_1e21_V_per_m2": 0.9, "asymmetry": 0.0, "Vzz_axis": "along c (towards a neighbouring O)", "isotope": "67Zn", "quadrupole_coupling_size_MHz": 2.65, "highest_NQR_line_MHz": 0.795}, "Zn2": {"Vzz_1e21_V_per_m2": 0.023, "asymmetry": 0.0, "Vzz_axis": "along c (towards a neighbouring O)", "isotope": "67Zn", "quadrupole_coupling_size_MHz": 0.067, "highest_NQR_line_MHz": 0.02}, "Zn3": {"Vzz_1e21_V_per_m2": -0.45, "asymmetry": 0.0, "Vzz_axis": "along c", "isotope": "67Zn", "quadrupole_coupling_size_MHz": 1.32, "highest_NQR_line_MHz": 0.396}, "Zn4": {"Vzz_1e21_V_per_m2": 0.64, "asymmetry": 0.0, "Vzz_axis": "along c (towards a neighbouring O)", "isotope": "67Zn", "quadrupole_coupling_size_MHz": 1.9, "highest_NQR_line_MHz": 0.57}, "Zn5": {"Vzz_1e21_V_per_m2": 1.88, "asymmetry": 0.0, "Vzz_axis": "along c (towards a neighbouring O)", "isotope": "67Zn", "quadrupole_coupling_size_MHz": 5.56, "highest_NQR_line_MHz": 1.67}, "Zn6": {"Vzz_1e21_V_per_m2": -0.46, "asymmetry": 0.0, "Vzz_axis": "along c (towards a neighbouring O)", "isotope": "67Zn", "quadrupole_coupling_size_MHz": 1.35, "highest_NQR_line_MHz": 0.406}, "Fe1": {"Vzz_1e21_V_per_m2": -1.42, "asymmetry": 0.0}, "Fe2": {"Vzz_1e21_V_per_m2": -1.53, "asymmetry": 0.0}, "Fe3": {"Vzz_1e21_V_per_m2": -1.0, "asymmetry": 0.0}, "Fe4": {"Vzz_1e21_V_per_m2": -1.15, "asymmetry": 0.43}, "Fe5": {"Vzz_1e21_V_per_m2": -1.28, "asymmetry": 0.05}, "Fe6": {"Vzz_1e21_V_per_m2": 3.05, "asymmetry": 0.13}, "O1": {"Vzz_1e21_V_per_m2": 3.09, "asymmetry": 0.0, "isotope": "17O", "quadrupole_coupling_size_MHz": 1.91, "highest_NQR_line_MHz": 0.573}, "O2": {"Vzz_1e21_V_per_m2": 2.9, "asymmetry": 0.0, "isotope": "17O", "quadrupole_coupling_size_MHz": 1.79, "highest_NQR_line_MHz": 0.538}, "O3": {"Vzz_1e21_V_per_m2": 2.9, "asymmetry": 0.0, "isotope": "17O", "quadrupole_coupling_size_MHz": 1.79, "highest_NQR_line_MHz": 0.538}, "O4": {"Vzz_1e21_V_per_m2": 2.48, "asymmetry": 0.0, "isotope": "17O", "quadrupole_coupling_size_MHz": 1.54, "highest_NQR_line_MHz": 0.461}, "O5": {"Vzz_1e21_V_per_m2": 3.04, "asymmetry": 0.0, "isotope": "17O", "quadrupole_coupling_size_MHz": 1.88, "highest_NQR_line_MHz": 0.564}, "O6": {"Vzz_1e21_V_per_m2": 3.17, "asymmetry": 0.0, "isotope": "17O", "quadrupole_coupling_size_MHz": 1.96, "highest_NQR_line_MHz": 0.589}, "O7": {"Vzz_1e21_V_per_m2": 2.86, "asymmetry": 0.26, "isotope": "17O", "quadrupole_coupling_size_MHz": 1.77, "highest_NQR_line_MHz": 0.524}, "O8": {"Vzz_1e21_V_per_m2": 2.95, "asymmetry": 0.05, "isotope": "17O", "quadrupole_coupling_size_MHz": 1.82, "highest_NQR_line_MHz": 0.547}, "O9": {"Vzz_1e21_V_per_m2": 2.57, "asymmetry": 0.09, "isotope": "17O", "quadrupole_coupling_size_MHz": 1.59, "highest_NQR_line_MHz": 0.477}, "O10": {"Vzz_1e21_V_per_m2": 3.03, "asymmetry": 0.01, "isotope": "17O", "quadrupole_coupling_size_MHz": 1.88, "highest_NQR_line_MHz": 0.563}, "O11": {"Vzz_1e21_V_per_m2": 2.46, "asymmetry": 0.19, "isotope": "17O", "quadrupole_coupling_size_MHz": 1.52, "highest_NQR_line_MHz": 0.453}, "O12": {"Vzz_1e21_V_per_m2": 3.17, "asymmetry": 0.48, "isotope": "17O", "quadrupole_coupling_size_MHz": 1.96, "highest_NQR_line_MHz": 0.565}}}, "structure": {"cell": {"a": 5.971, "c": 14.626}, "sites": [["Zn", "1a", 0, 0, 0], ["Zn", "1a", 0, 0, 0.2496], ["Zn", "1a", 0, 0, 0.623], ["Zn", "1b", "1/3", "2/3", 0.3355], ["Zn", "1b", "1/3", "2/3", 0.58], ["Zn", "1c", "2/3", "1/3", 0.917], ["Fe", "1b", "1/3", "2/3", 0.9597], ["Fe", "1c", "2/3", "1/3", 0.2935], ["Fe", "1c", "2/3", "1/3", 0.6682], ["Fe", "3d", 0.1671, 0.8329, 0.7913], ["Fe", "3d", 0.5002, 0.4998, 0.1258], ["Fe", "3d", 0.8352, 0.1648, 0.4594], ["O", "1a", 0, 0, 0.3841], ["O", "1a", 0, 0, 0.8636], ["O", "1b", "1/3", "2/3", 0.1995], ["O", "1b", "1/3", "2/3", 0.7173], ["O", "1c", "2/3", "1/3", 0.0514], ["O", "1c", "2/3", "1/3", 0.5385], ["O", "3d", 0.156, 0.844, 0.5354], ["O", "3d", 0.1796, 0.8204, 0.045], ["O", "3d", 0.4858, 0.5142, 0.8719], ["O", "3d", 0.5142, 0.4858, 0.3792], ["O", "3d", 0.8195, 0.1805, 0.2053], ["O", "3d", 0.8388, 0.1612, 0.7143]], "relaxed_in": "r²SCAN+U (U = 2.5 eV on Fe)", "starting_structure": "a calculated one from the Materials Project"}, "ground_state": {"method": "r²SCAN+U", "program": "dft", "energy_above_hull_meV_per_atom": 5, "magnetic_order": "ferrimagnetic"}, "run_times": {"this_property": ["r²SCAN+U single point with electric field gradients (42 atoms, 196 k-points, spin-polarised): 2.4 min on 16 vCPUs (Intel Xeon)."]}}